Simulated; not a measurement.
{"formula": "Ti3RuO8", "space_group": "Immm", "property": "core-level shift in X-ray photoemission", "of": {"line": "Ru 3d", "reference": "ruthenium, in space group 194"}, "method": {"name": "r²SCAN without spin–orbit coupling, with a core electron lifted to the Fermi level on one atom in a supercell of 48 atoms, and the valence electrons relaxed (ΔSCF). Our own script subtracts the reference crystal's result", "program": "VASP 6.6.1", "known_error": "Our only tests on magnets were ten lines of Fe, Co, Ni, NiO, Co₃Sn₂S₂, CuBi₂O₄ and VN (to which r²SCAN gives moments), of which divalent Cu's lay 1.5 eV below the measured one, and the others from 0.7 below to 0.4 above, while in ionic oxides without moments most lines were about 1 eV too high."}, "notes": ["A positive shift is a higher binding energy than the reference's. The initial-state part is from the level's depth in the ground state, and the screening part is positive where the hole is screened less well than in the reference. Satellites, vibrations and surfaces are left out.", "The level's depth is from the crystal's own cell, and the screening part from two runs of the supercell with the same settings, with the hole and without. There the hole's atom is a species of its own, and the others may have softer PAW files.", "The reference was calculated at its measured structure.", "The remaining notes are on the crystal's structure and ground state.", "Without a U, r²SCAN can turn an insulating oxide or halide with moments into a metal.", "r²SCAN can give a metal moments that are too large, or that the real one lacks, and can choose the wrong order."], "caution": "Some of these results are doubtful; see the notes after them.", "structure": {"cell": {"a": 5.95, "b": 6.478, "c": 6.536}, "sites": [["Ti", "2a", 0, 0, 0], ["Ti", "4f", 0.2461, 0.5, 0], ["Ru", "2b", 0, 0.5, 0.5], ["O", "4g", 0, 0.3064, 0], ["O", "4h", 0, 0.1983, 0.5], ["O", "8m", 0.2426, 0, 0.1994]], "relaxed_in": "r²SCAN", "starting_structure": "an ordered model of a disordered alloy, made by putting other elements into a structure from the Materials Project or the Crystallography Open Database and relaxing it with the learned potential PET-OMat"}, "values": {"binding_energy_from_the_fermi_level_eV": 280.69, "binding_energy_shift_eV": 0.69, "initial_state_part_eV": 1.31, "screening_part_eV": -0.62, "counted_from": "the Fermi level", "reference_counted_from": "the Fermi level"}, "ground_state": {"method": "r²SCAN", "program": "our DFT code", "energy_above_hull_meV_per_atom": 46, "magnetic_order": "antiferromagnetic"}, "notes_on_the_results": {"notes": ["The spins were started in the crystal's antiferromagnetic order. The reference, ruthenium, is calculated with no moments allowed, so any shift includes what the moments themselves do. The calculated moment on Ru, if it is real, would split the line into a multiplet. That is left out, since the level is averaged over both spins, so a spectrum's tallest peak may lie elsewhere. The hole changes its atom's valence moment from 1.1 to 0.1 μB. A real line then has satellites, and this is the energy of its best screened part.", "A magnetic oxide or halide that has no gap here may be a false metal, whose orbitals can rearrange throughout the supercell once the hole lowers the symmetry, and so make the hole too cheap. A cell of 24 atoms gives the same cost within 0.2 eV, which shows no sign of such a rearrangement. It doesn't tell whether the real crystal has a gap.", "The remaining notes are on the crystal's structure and ground state.", "The ground state leaves out spin–orbit coupling, which is strong on Ru, and can change or remove the moments, and with them the order and any gap."]}, "run_times": {"this_property": ["VASP, r²SCAN ground state with its core levels, 2 runs: 35 s (2 atoms, 9,216 k-points) and 18 min (24 atoms, 360 k-points, spin-polarised) on 16 vCPUs.", "VASP, r²SCAN ΔSCF core-level binding energy from a ground state and a core-hole run, 3 runs: from 5.0 min (24 atoms, 96 k-points, spin-polarised) to 48 min (48 atoms, 4×4×4 k-mesh, spin-polarised) on 16 vCPUs (AMD EPYC), summing to 61 min.", "Together these used 21 vCPU-hours.", "Its runs, timed or not, include those on its reference."]}}